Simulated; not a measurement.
{"formula": "GdSI", "space_group": "Pmmn", "property": "infrared spectrum", "method": {"name": "r²SCAN+rVV10, from the harmonic vibrations at Γ and the Born charges, with those charges from Berry phases, and with the electronic permittivity in HSE06", "program": "dft", "known_error": "In our tests of r²SCAN on 200 measured infrared and Raman lines of 41 crystals, half of the frequencies were within 1.6% and nine in ten within 7%, soft ones worst, but no intensity was compared with a measurement; none of those tests was on a magnet."}, "notes": ["In our tests HSE06's electronic permittivity was 5% below the measured one in MnO, and 7 to 25% below PBEsol+U's in four oxides.", "By symmetry, the optical modes are 3Ag + 3B2g + 3B3g, seen in Raman spectra alone; and 2B1u + 2B2u + 2B3u, seen in infrared spectra alone.", "Only a few kinds of bond are examined in naming a mode's motion, so it may also stretch others.", "The magnetic order has less symmetry than the atoms, and the modes are averaged over its domains, so any splitting that it causes is left out.", "The lines are at their harmonic, transverse frequencies. Stability away from Γ wasn't calculated. Intensities are areas, averaged over directions and for a mole of the formula as it's written. A relative one has the largest as 100, and is null where symmetry forbids the line. Brackets give the direction of the field that is absorbed. Only the main shares of the kinetic energy are given.", "The values leave out spin–orbit coupling.", "The remaining notes are on the crystal's structure and ground state.", "The gap in r²SCAN+rVV10 is typically 20 to 30% too narrow, by our tests.", "With spin–orbit coupling a gap in r²SCAN+rVV10 is usually too narrow, so it needn't be nearer the real one than the gap without.", "r²SCAN+rVV10 can choose the wrong magnetic order, or give one to a crystal that really has none."], "structure": {"origin_choice": 2, "cell": {"a": 4.232, "b": 5.376, "c": 9.202}, "sites": [["Gd", "2a", 0.25, 0.25, 0.1248], ["S", "2b", 0.25, 0.75, 0.0688], ["I", "2b", 0.25, 0.75, 0.6346]], "relaxed_in": "r²SCAN+rVV10", "starting_structure": "a calculated one from the Materials Project"}, "values": {"infrared_active_lines": 6, "strongest_line_cm-1": 240, "its_intensity_km_per_mol": 494, "total_intensity_km_per_mol": 942, "highest_polar_longitudinal_frequency_cm-1": 334, "lines": [{"frequency_cm-1": 33, "symmetry": "B2u (∥ b)", "relative_intensity": 0, "raman_active": false, "kinetic_energy": "I 60%, Gd 34%"}, {"frequency_cm-1": 43, "symmetry": "B3g", "relative_intensity": null, "raman_active": true, "kinetic_energy": "I 100%"}, {"frequency_cm-1": 57, "symmetry": "B2g", "relative_intensity": null, "raman_active": true, "kinetic_energy": "I 57%, Gd 41%"}, {"frequency_cm-1": 69, "symmetry": "Ag", "relative_intensity": null, "raman_active": true, "kinetic_energy": "I 58%, Gd 38%"}, {"frequency_cm-1": 88, "symmetry": "B3g", "relative_intensity": null, "raman_active": true, "kinetic_energy": "Gd 96%"}, {"frequency_cm-1": 96, "symmetry": "B3u (∥ a)", "relative_intensity": 12, "raman_active": false, "kinetic_energy": "I 60%, Gd 37%"}, {"frequency_cm-1": 105, "symmetry": "B2g", "relative_intensity": null, "raman_active": true, "kinetic_energy": "Gd 56%, I 43%"}, {"frequency_cm-1": 134, "symmetry": "B1u (∥ c)", "relative_intensity": 5, "raman_active": false, "kinetic_energy": "I 60%, Gd 35%"}, {"frequency_cm-1": 159, "symmetry": "Ag", "relative_intensity": null, "raman_active": true, "kinetic_energy": "Gd 51%, I 42%"}, {"frequency_cm-1": 192, "symmetry": "B3u (∥ a)", "relative_intensity": 54, "raman_active": false, "kinetic_energy": "S 86%", "motion": "stretches Gd–S"}, {"frequency_cm-1": 206, "symmetry": "Ag", "relative_intensity": null, "raman_active": true, "kinetic_energy": "S 89%", "motion": "stretches Gd–S"}, {"frequency_cm-1": 227, "symmetry": "B2g", "relative_intensity": null, "raman_active": true, "kinetic_energy": "S 96%", "motion": "stretches Gd–S"}, {"frequency_cm-1": 240, "symmetry": "B1u (∥ c)", "relative_intensity": 19, "raman_active": false, "kinetic_energy": "S 85%, Gd 15%", "motion": "stretches Gd–S"}, {"frequency_cm-1": 240, "symmetry": "B2u (∥ b)", "relative_intensity": 100, "raman_active": false, "kinetic_energy": "S 84%, Gd 16%", "motion": "stretches Gd–S"}, {"frequency_cm-1": 299, "symmetry": "B3g", "relative_intensity": null, "raman_active": true, "kinetic_energy": "S 96%", "motion": "stretches Gd–S"}]}, "ground_state": {"method": "r²SCAN+rVV10", "program": "dft", "energy_above_hull_meV_per_atom": 14, "magnetic_order": "antiferromagnetic"}, "notes_on_the_results": {"notes": ["The Born charges, as means over directions and each element's atoms, are 3.66 for Gd, −2.50 for S and −1.16 for I. A line's dipole needn't follow from the mean Born charges, since their principal values run from 2.66 to 4.30 for Gd, from −3.61 to −1.41 for S and from −1.81 to −0.41 for I.", "The remaining notes are on the crystal's structure and ground state.", "The crystal lies 14 meV per atom above another structure of this formula, one built by analogy with a form of SmSI, in space group R-3m."]}, "run_times": {"this_property": ["r²SCAN+rVV10 finite-difference Γ-point phonons with their ground state (12 atoms, 45 k-points, spin-polarised): 3.7 min on 16 vCPUs (AMD EPYC).", "r²SCAN+rVV10 single point with Berry-phase polarisation, 10 runs (12 atoms, 100 k-points, spin-polarised): 14 to 43 s each on 16 vCPUs (AMD EPYC), summing to 6.2 min.", "HSE06 single point (12 atoms, 16 k-points, spin-polarised): 42 s on 16 vCPUs (AMD EPYC).", "HSE06 DFPT permittivity and Born charges with their ground state (12 atoms, 16 k-points, further k-points of its own for the field's response, spin-polarised): 8.4 min on 32 vCPUs (AMD EPYC).", "Together these used 7.3 vCPU-hours."]}}